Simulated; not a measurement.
{"film": "NbSi2", "face": "NbSi₂(10-12)", "precursor": "NbF5", "co_reactants": ["Si3H8"], "about": "A calculated cycle of thermal atomic layer deposition (ALD), in growth on one face of the film itself, so it says nothing of nucleation on another material. Its values are calculated, and use a measurement only where they say so. The precursor and the process may never have been tried, and volatility wasn't calculated. * marks an adsorbed species, (g) a gas and (s) a solid. Formulas show which atoms are joined, and no multiple bonds.", "caveat": "In rev-vdW-DF2's tests of this slab with Cl, CO and an adatom, a finer k-mesh than the energies' moved an energy of adsorption by up to 0.006 eV (0.5%), a wider cell (where the site was the same) by 0.01 eV (1.0%), and more held layers by 0.03 eV (2.5%), where the percentages are of those energies' mean size.", "series": ["Thermal ALD on NbSi₂(10-12) with Si3H8, in which the metal's precursor changes", "Thermal ALD on NbSi₂(10-12) from NbF5, in which the co-reactant changes", "Thermal ALD from NbF5 and Si3H8, in which the film or its face changes"], "conditions": "NbF5 at 10 Pa for 2 s, then Si3H8 at 100 Pa for 10 s, each followed by 5 s in vacuum. Single NbF5 units are in equilibrium with larger molecules, which are taken to land as such units with no barrier.", "method": {"slab": "The slab was cut from the crystal at rev-vdW-DF2's lattice (a = 4.810, c = 6.607 Å), and is 7.6 Å thick, with its lowest 52% of atoms held and Si outermost. In rev-vdW-DF2 it had the lowest surface energy, by only 1 to 3%, of 24 endings of 6 low-index faces that aren't polar, each in its smallest cell, at chemical potentials midway between those of the film's equilibria with its two neighbouring solids.", "dft": "Plane-wave PAW DFT in our DFT code. Each adsorbed fragment and each step was calculated alone on a slab about 11 to 14 Å wide. Learned potentials proposed poses and paths, and rev-vdW-DF2 gave the structures and the adsorbates' harmonic vibrations. r²SCAN+rVV10, optB88-vdW and RPBE are single points on those. optB88-vdW is close kin to rev-vdW-DF2, so their agreement shows little. RPBE has no dispersion, and can leave a molecule unbound on those structures, which acts as a false barrier to its landing, so its kinetics means little for bulky precursors.", "network": "The steps were listed by rule: the loss of each ligand, the scissions of small fragments, chosen transfers of H and of ligands, and the ways to volatile products. A step outside that list may be faster. A metal complex or silane that any of our cycles doses is taken only in the pose in which it lands, even where a step makes it on the face. Some have a form that is lower by 0.2 to about 2 eV, so such a step can be far too slow.", "rates": "Harmonic transition-state theory, on the adsorbates' own modes less a saddle's lowest, with those under 50 cm⁻¹ raised to that, and ideal gases with their full entropy. There's no tunnelling, and equivalent paths count once. Diffusion and a molecule's landing in its adsorbed state are assumed to have no barrier. An atom joins or leaves a solid, with no barrier, as a bare adatom. On a flat face a lone one usually lies well above the solid, so the last ligand may leave more easily at a real step or island. A metal atom can also do so with one of the face's O, as at a kink, and in a further run with one halogen. Either can give etching, which may or may not be real. Where DFT's layers of a compound film's own elements, or of Al or Zn, gather into islands, atoms also pass straight between those and the solids, which can speed etching as well as growth, though a step's values are a lone adatom's. Other atoms first have to leave theirs.", "simulation": "Our own mean-field rate equations, with 15 sites a nm² and nothing fitted to measurements, ran from the clean face for up to 100 cycles. Residues can go on building up for thousands, so even a growth that isn't marked as still changing may later fall, or stop. By-products never return, one with a metal, Si or B but no C or H leaves no faster than its vapour pressure in that functional allows (where it isn't also a reactant, and the calculated solids and 100 Pa of O2 can make it up; RPBE's is often many powers of ten above the others', and can give false etching), and the face keeps its structure. In a cycle, residues stay on top and block the face, and a solid that their chemical potentials favour is only noted. The precursor was also run by itself, on the steps that all its cycles on this face share, and once more with its metal's carbides, nitrides, oxides and phosphides free to grow and one atomic layer of the film within reach. Any carbon of its own can also become graphite, with no barrier, in a third such run, and in no other. In those three its own O, and its N except on a nitride, are crowded as its other fragments are. No other solid has a surface of its own, so the model can miss the growth of an oxide that ends a real window. The cycles ended sooner only where they repeated exactly, or were very slow to integrate. Any others are marked as still changing if their deposit varied by over 5% plus 0.005 atoms a nm² in the last 30, unless they swing. A swing's mean can depend on the time steps. The metal and each calculated compound of the film's two elements can grow, with no barrier to nucleation or to mixing, though a bare metal atom reaches a compound only through its pure solid, and one atomic layer of the earlier film can react in each cycle, or in the whole of a reactant's run by itself. Many windows rest on that depth. Si or B that nothing takes up stays adsorbed, so its dose limits itself by assumption. Bare foreign adatoms that are under 1e-20 a site name no solid, unless the face also holds islands of them, or bare carbon chains.", "crowding": "A fragment's binding weakens as in DFT's layers of it, or of one with the same two or more atoms other than H, and steeply beyond the densest, which a small cell can make too sharp for a large ligand. Any other, and NH3, is raised by the layer's spreading pressure times its van der Waals footprint, and if it's volatile by at most its binding. Any attraction in DFT's layers is left out, unless single atoms gather into islands. A gas with a calculated vapour pressure counts as volatile above 1e-4 Pa, a sharp switch that can itself start or stop the growth. Only this cycle's own layers lend their curves, so another cycle on this face may crowd the same fragment differently. A molecule that may lie on top of the layer takes almost no room, so one that evaporates slowly can pile up past a layer. A metal complex's saddle is raised as its reactants are, and any other by the mean of its two sides. There are no hydrogen bonds between unlike species, so NH3 and H2O are hindered too much. In 5678 of our rev-vdW-DF2 calculations of a fragment or a saddle in a layer of another, made after this rule was chosen, the mean rise was 0.52 eV, and 0.80 eV by this rule, whose mean error was 0.50 eV (77% of the rises' mean size). 40% of those layers were of O, CO, Cl or F, and 75% on pure metals. A full layer can jam, since a step's products need their whole size in it, which can give a false lack of growth. Growth can be very sensitive to those sizes: making one residue 7% smaller cut one cycle's a hundredfold, and giving fragments that differ only in H their own sizes, in place of one, moved some onsets by over 200 K, in several functionals alike. The model also assumes that H crowds only H, that bare metal atoms crowd only each other, that a co-reactant's own O, N, halogen, Si, B, Al or Zn species crowd only each other (but for O beside a halide or oxide precursor), and that all the rest crowd each other. In DFT's layers those groups do crowd each other. The assumption stands in for a real layer's defects and for reactions on top of it, so the groups' amounts can add up to more than a real face holds. One further run has a single group."}, "checks_against_measurements": ["This model missed our pass mark against published processes (70% of each outcome right, and temperatures within 50 K, better than guessing their median and 75% in order). So did an earlier version, whose cases guided its changes. It ran at its own doses, on flat faces, and is fitted to no case, but wasn't built blind to any. Growth counted, self-limited or not, at any temperature that the paper tried, unless one foreign solid stayed favoured. The figures are rev-vdW-DF2's. Its new cases are too few for a pass. Of 6 processes that grew the metal, it grew it in 3, but all of those are just old cases with one more dose. In 6 that grew an oxide or a nitride, it grew no metal, but nothing else either. For 7 precursors, its temperatures of decomposition were a mean 219 K from the published ones (42% of the absolute temperature; +162 K with its sign), or 120 K (23%; +40 K) if their carbon can become graphite, against 85 K for guessing their median. Many of the published ones are only upper bounds, and one is disputed. On the old cases, which are no test of the changes, it grew the metal in 19 of the 24 that did (RPBE in 4, and rev-vdW-DF2 in 2 if every adsorbate crowds every other), and wrongly in 3 of the 11 that didn't. It was off by 78 K (16%; +58 K) in 18 lowest reported temperatures of growth, against 47 K for guessing, and by 267 K (50%; +255 K) in 8 of decomposition, or 126 K (24%; +37 K) with graphite, against 86 K. Temperatures outside 50 to 650 °C count as those ends, and without graphite 9 of the 15 precursors didn't decompose below 650 °C. Most of the processes that grew the metal burn the ligands of Ru, Rh or Ir, and none confirms the model's growth from a chloride, or of a silicide or an aluminide.", "Against the tabulated enthalpies of 26 whole reactions of 12 precursors (halides, carbonyls and RuO₄), for each molecule of precursor, the mean absolute error was 1.57 eV (47% of the mean size) in rev-vdW-DF2, 1.59 (47%) in r²SCAN+rVV10, 1.94 (57%) in optB88-vdW and 1.76 (52%) in RPBE. Every one was too far uphill in every method, so the methods' spread doesn't show this error. VASP repeated three of them in all but RPBE, and was a further 0.05 to 0.36 eV uphill (2% to 13% of the error). In rev-vdW-DF2, 93 differences between them of over 0.3 eV (5.1 on average) were 15% off, and 95% had the right sign. So rev-vdW-DF2 missed our pass mark (0.5 eV and 15%). For 3 that burn two precursors' ligands, the mean absolute error was 5.53 eV (8.9% of the mean size) in rev-vdW-DF2, 4.46 (7.1%) in r²SCAN+rVV10, 5.67 (9.1%) in optB88-vdW and 4.88 (7.8%) in RPBE. So rev-vdW-DF2 missed our pass mark (the same).", "Against 15 barriers of small molecules on Ru, Rh, Ir and NiAl, derived from measurements (three are those of functionals that match molecular beams, one of them RPBE), the mean absolute error was 0.41 eV (46% of the mean size) in rev-vdW-DF2, 0.50 (55%) in r²SCAN+rVV10, 0.35 (39%) in optB88-vdW and 0.16 (18%) in RPBE. On average rev-vdW-DF2 put the 7 from the gas 0.56 eV (77%) too low, the 5 splittings on the surface 0.29 eV (31%) too low and the 3 recombinations 0.28 eV (22%) too high. In rev-vdW-DF2, 29 differences between them of over 0.2 eV (0.87 on average) were 58% off, and 86% had the right sign. So rev-vdW-DF2 missed our pass mark (0.2 eV and 25%, with differences under 50% off and 85% right in sign). RPBE met it. Trends between faces are barely tested. No measured case had a halogen, a precursor or a large ligand, or was on Mo or a silicide.", "Against 9 binding energies of H, O and small molecules on Ru, Rh and Ir, derived from measurements, the mean absolute error was 0.33 eV (29% of the mean size) in rev-vdW-DF2, 0.49 (43%) in r²SCAN+rVV10, 0.33 (29%) in optB88-vdW and 0.29 (25%) in RPBE. In rev-vdW-DF2, all of them were too strong. RPBE's error is mostly that of NH₃ and two alkanes, which it binds too weakly or not at all. In rev-vdW-DF2, 7 differences between them of over 0.2 eV (0.61 on average) were 25% off, and 100% had the right sign. So rev-vdW-DF2 missed our pass mark (0.2 eV and 25%, with differences under 50% off and 85% right in sign). Trends between faces are barely tested. No measured case had a halogen, a precursor or a large ligand, or was on Mo or a compound."], "this_network": {"fragments": 32, "steps": {"with a saddle": 38, "with no saddle on their lowest proposed path": 3, "with an estimated top": 2, "dropped, since a fragment of theirs falls apart by itself": 1}, "layers": 7}, "how_steps_are_given": "Each functional's list is the reaction energy and the barrier (electronic, in eV), and log10 of the rate constant per second at 200, 300 and 400 °C. All are for the bare face, and count from reactants that lie apart, so crowding changes them. A rate is the constant times each reactant's coverage, and a landing's is for one site at its dose's pressure. The bonds and the prefactor are rev-vdW-DF2's, and the prefactor goes with the electronic barrier at 300 °C. The lists of fastest steps rank only scissions, chosen transfers and desorption, and not additions or most other reverse steps, which may be faster.", "cycle": {"simulation": "rev-vdW-DF2's at 250 °C", "outcome": "self-limited growth; a dose converts or removes nearly all of the main solid within reach, so the amounts may depend on that assumed depth", "its last cycle's balance for each Nb atom, to two figures, without traces but with side reactions, which an endless supply of gas can make huge": "NbF5(g) + 3 Si3H8(g) → NbSi2(s) + 1.1 SiF4(g) + 0.047 SiHF3(g) + 0.053 SiH2F2(g) + 0.2 SiH3F(g) + 0.55 H2(g) + 5.5 SiH4(g)", "route": "One closed route along that cycle's net flows, for one unit of NbSi2. Others run beside it, so its net reaction needn't be the balance.", "net": {"reaction": "NbF5(g) + 13/4 Si3H8(g) → NbSi2(s) + 5/4 SiF4(g) + 13/2 SiH4(g)", "electronic energy, and free energy at 200, 300 and 400 °C with each gas at 1 bar, in eV": {"rev-vdW-DF2": [-4.28, -5.6, -5.84, -6.07], "r²SCAN+rVV10": [-4.58, -5.9, -6.14, -6.37], "optB88-vdW": [-3.86, -5.18, -5.42, -5.65], "RPBE": [-3.39, -4.71, -4.95, -5.18]}, "agreement": "The functionals agree on the sign at 300 °C, where they differ by up to 1.19 eV, or 21% of its mean size.", "by_other_methods": {"about": "Enthalpy at 298 K, partly from measurement. The gases and the solid's free atoms are in each method, in Gaussians, with rev-vdW-DF2's vibrations. The atoms condense by their elements' measured enthalpies of sublimation (CRC Handbook, 2000), and a compound forms from its elements in rev-vdW-DF2. It has no spin–orbit coupling, whose lowering of a heavy atom would put deposition further downhill. No rate or simulation uses it. Against the tabulated enthalpies of 12 reductions of gaseous halides and oxides by H₂, the mean absolute error was 0.46 eV (20% of the mean size) in ωB97M-V, 0.55 (23%) in ωB97M(2) and 0.35 (15%) in CCSD(T). So ωB97M-V missed our pass mark (0.5 eV and 15%). On the 26 reactions by which the slabs' methods were checked, the mean absolute error was 0.72 eV (21% of the mean size) in ωB97M-V, 0.85 (25%) in ωB97M(2) and 0.32 (9.4%) in CCSD(T). On the 3 that burn ligands, the mean absolute error was 1.68 eV (2.7% of the mean size) in ωB97M-V, 1.68 (2.7%) in ωB97M(2) and 0.32 (2.1%) in CCSD(T) (on the 1 that gave a value). No scored case had Rh or Ir.", "enthalpy_at_25_°C_eV": {"CCSD(T)": -6.23, "ωB97M-V": -5.89, "ωB97M(2)": -5.79}}}, "doses": [{"dose": "NbF5", "sum": "1.321 NbSi2(s) + NbF5(g) → 0.4643 Nb5Si3(s) + 5/4 SiF4(g)", "steps": [{"step": "NbF5(g) → NbF5*", "rev-vdW-DF2": [-0.71, 0.0, 3.8, 3.7, 3.7], "r²SCAN+rVV10": [-1.01, 0.0, 3.8, 3.7, 3.7], "optB88-vdW": [-0.78, 0.0, 3.8, 3.7, 3.7], "RPBE": [0.67, 0.67, -8.5, -7.1, -6.0]}, {"step": "NbF5* → NbF4* + F*", "rev-vdW-DF2": [-0.71, 0.01, 12.5, 12.6, 12.6], "r²SCAN+rVV10": [-0.67, 0.03, 12.4, 12.5, 12.5], "optB88-vdW": [-0.71, 0.01, 12.5, 12.5, 12.6], "RPBE": [-1.14, 0.0, 13.0, 13.0, 12.9], "bonds_at_the_saddle": "Nb–F 2.71 Å", "log10_prefactor": 12.7}, {"step": "NbF4* → NbF3* + F*", "rev-vdW-DF2": [-0.24, 0.47, 7.4, 8.2, 8.8], "r²SCAN+rVV10": [-0.5, 0.18, 10.5, 10.8, 11.0], "optB88-vdW": [-0.2, 0.45, 7.6, 8.4, 9.0], "RPBE": [0.03, 0.63, 5.6, 6.8, 7.6], "bonds_at_the_saddle": "Nb–F 3.55 Å", "log10_prefactor": 12.4}, {"step": "NbF3* → NbF2* + F*", "note": "Its lowest proposed path had no saddle. Any further barrier is the height of a pose on that path over the lowest one.", "rev-vdW-DF2": [-0.15, 0.08, 11.8, 11.9, 12.0], "r²SCAN+rVV10": [-0.22, 0.22, 10.3, 10.7, 11.0], "optB88-vdW": [-0.13, 0.12, 11.3, 11.6, 11.7], "RPBE": [-0.2, 0.01, 12.6, 12.6, 12.6], "log10_prefactor": 12.6}, {"step": "NbF2* → NbF* + F*", "rev-vdW-DF2": [-0.36, 0.47, 7.7, 8.6, 9.2], "r²SCAN+rVV10": [-0.28, 0.69, 5.4, 6.7, 7.6], "optB88-vdW": [-0.29, 0.52, 7.2, 8.2, 8.9], "RPBE": [-0.41, 0.39, 8.6, 9.3, 9.8], "bonds_at_the_saddle": "Nb–F 3.17 Å", "log10_prefactor": 12.8}, {"step": "NbF* → Nb* + F*", "rev-vdW-DF2": [0.86, 0.86, 3.1, 4.8, 6.0], "r²SCAN+rVV10": [0.6, 0.85, 3.2, 4.7, 5.8], "optB88-vdW": [0.85, 0.85, 3.2, 4.9, 6.0], "RPBE": [1.08, 1.08, 0.8, 2.9, 4.4], "bonds_at_the_saddle": "Nb–F 2.82 Å", "log10_prefactor": 12.4}, {"step": "Nb* → Nb(s)", "reaction_energy_eV": {"rev-vdW-DF2": -0.3, "r²SCAN+rVV10": 0.05, "optB88-vdW": -0.34, "RPBE": -0.16}}, {"step": "SiF4* → SiF4(g)", "times": "5/4", "rev-vdW-DF2": [0.22, 0.22, 12.9, 13.1, 13.1], "r²SCAN+rVV10": [0.26, 0.26, 12.5, 12.8, 13.0], "optB88-vdW": [0.3, 0.3, 12.1, 12.5, 12.7], "RPBE": [-0.08, 0.0, 13.0, 13.1, 13.1], "log10_prefactor": 15.0}, {"step": "SiF3* + F* → SiF4*", "times": "5/4", "rev-vdW-DF2": [0.31, 0.95, 2.0, 3.7, 5.0], "r²SCAN+rVV10": [0.27, 0.94, 2.1, 3.9, 5.1], "optB88-vdW": [0.26, 0.91, 2.4, 4.1, 5.3], "RPBE": [-0.02, 0.86, 3.0, 4.6, 5.7], "bonds_at_the_saddle": "Si–F 1.73 Å", "log10_prefactor": 12.1}, {"step": "SiF2* + F* → SiF3*", "times": "5/4", "rev-vdW-DF2": [-0.26, 0.0, 12.9, 12.9, 12.8], "r²SCAN+rVV10": [-0.26, 0.0, 12.9, 12.8, 12.7], "optB88-vdW": [-0.29, 0.0, 12.9, 12.8, 12.8], "RPBE": [-0.35, 0.0, 13.0, 13.1, 13.1], "bonds_at_the_saddle": "Si–F 2.23 Å", "log10_prefactor": 12.9}, {"step": "5/7 NbSi2(s) → 1/7 Nb5Si3(s) + Si*", "times": "13/4", "reaction_energy_eV": {"rev-vdW-DF2": 0.27, "r²SCAN+rVV10": 0.28, "optB88-vdW": 0.15, "RPBE": 0.23}}, {"step": "1/2 Nb(s) + Si* → 1/2 NbSi2(s)", "times": "2", "reaction_energy_eV": {"rev-vdW-DF2": -0.68, "r²SCAN+rVV10": -0.78, "optB88-vdW": -0.56, "RPBE": -0.66}}, {"step": "Si* + F* → SiF*", "times": "5/4", "rev-vdW-DF2": [-0.3, 0.96, 2.9, 4.7, 5.9], "r²SCAN+rVV10": [-0.28, 1.02, 2.3, 4.2, 5.5], "optB88-vdW": [-0.19, 1.04, 2.1, 4.0, 5.4], "RPBE": [-0.39, 1.03, 2.2, 4.1, 5.4], "bonds_at_the_saddle": "F–Si 2.00 Å", "log10_prefactor": 13.2}, {"step": "SiF* + F* → SiF2*", "times": "5/4", "rev-vdW-DF2": [0.26, 0.7, 5.3, 6.6, 7.6], "r²SCAN+rVV10": [0.33, 0.83, 3.9, 5.5, 6.6], "optB88-vdW": [0.16, 0.69, 5.5, 6.8, 7.7], "RPBE": [0.17, 0.77, 4.7, 6.1, 7.1], "bonds_at_the_saddle": "F–Si 1.93 Å", "log10_prefactor": 12.8}]}, {"dose": "Si3H8", "sum": "0.4643 Nb5Si3(s) + 13/4 Si3H8(g) → 2.321 NbSi2(s) + 13/2 SiH4(g)", "steps": [{"step": "Si3H8(g) → Si3H8*", "times": "13/4", "rev-vdW-DF2": [-1.53, 0.0, 4.9, 4.9, 4.8], "r²SCAN+rVV10": [-1.59, 0.0, 4.9, 4.9, 4.8], "optB88-vdW": [-1.12, 0.0, 4.9, 4.9, 4.8], "RPBE": [-0.16, 0.0, 0.8, 0.4, 0.3]}, {"step": "Si3H8* → SiH3SiH2SiH2* + H*, with no saddle by assumption", "times": "13/4", "note": "Many starts of Si3H8* fell apart as they relaxed on the learned potential PET-MAD, so the simulation lets it split and rejoin with no saddle, beside any path that has one. DFT didn't test that.", "reaction_energy_eV": {"rev-vdW-DF2": -0.78, "r²SCAN+rVV10": -0.89, "optB88-vdW": -0.91, "RPBE": -0.79}}, {"step": "SiH3SiH2SiH2* → SiH3SiH2* + SiH2*", "times": "13/4", "rev-vdW-DF2": [-0.6, 0.37, 9.9, 10.6, 11.1], "r²SCAN+rVV10": [-0.63, 0.43, 9.3, 10.1, 10.7], "optB88-vdW": [-0.29, 0.41, 9.4, 10.2, 10.8], "RPBE": [-0.53, 0.26, 11.0, 11.6, 11.9], "bonds_at_the_saddle": "Si–Si 2.73 Å", "log10_prefactor": 13.9}, {"step": "SiH3SiH2* → SiH2* + SiH3*", "times": "13/4", "rev-vdW-DF2": [-0.34, 0.84, 4.1, 5.8, 6.9], "r²SCAN+rVV10": [-0.31, 0.93, 3.2, 5.0, 6.2], "optB88-vdW": [-0.48, 0.59, 6.8, 8.0, 8.8], "RPBE": [-0.38, 0.87, 3.8, 5.5, 6.6], "bonds_at_the_saddle": "Si–Si 3.87 Å", "log10_prefactor": 13.2}, {"step": "SiH2* → SiH* + H*", "times": "13/4", "rev-vdW-DF2": [-0.38, 0.03, 13.0, 13.1, 13.1], "r²SCAN+rVV10": [-0.47, 0.01, 13.0, 13.1, 13.1], "optB88-vdW": [-0.39, 0.04, 13.0, 13.1, 13.1], "RPBE": [-0.31, 0.08, 12.7, 12.8, 12.8], "bonds_at_the_saddle": "Si–H 1.97 Å", "log10_prefactor": 13.3}, {"step": "SiH* → Si* + H*", "times": "13/4", "rev-vdW-DF2": [0.01, 0.75, 6.1, 7.4, 8.3], "r²SCAN+rVV10": [0.0, 0.91, 4.4, 6.0, 7.1], "optB88-vdW": [-0.05, 0.79, 5.7, 7.1, 8.1], "RPBE": [0.01, 0.77, 5.9, 7.2, 8.2], "bonds_at_the_saddle": "Si–H 1.95 Å", "log10_prefactor": 14.0}, {"step": "1/7 Nb5Si3(s) + Si* → 5/7 NbSi2(s)", "times": "13/4", "reaction_energy_eV": {"rev-vdW-DF2": -0.27, "r²SCAN+rVV10": -0.28, "optB88-vdW": -0.15, "RPBE": -0.23}}, {"step": "SiH2* + H* → SiH3*", "times": "13/4", "rev-vdW-DF2": [0.4, 0.55, 7.9, 8.8, 9.5], "r²SCAN+rVV10": [0.42, 0.62, 7.1, 8.2, 9.0], "optB88-vdW": [0.23, 0.57, 7.6, 8.7, 9.4], "RPBE": [0.38, 0.55, 7.9, 8.8, 9.5], "bonds_at_the_saddle": "Si–H 2.27 Å", "log10_prefactor": 13.7}, {"step": "SiH3* + H* → SiH4*", "times": "13/2", "rev-vdW-DF2": [0.51, 0.54, 7.5, 8.5, 9.2], "r²SCAN+rVV10": [0.61, 0.65, 6.4, 7.6, 8.5], "optB88-vdW": [0.59, 0.64, 6.6, 7.8, 8.5], "RPBE": [0.5, 0.54, 7.5, 8.6, 9.3], "bonds_at_the_saddle": "Si–H 1.98 Å", "log10_prefactor": 13.2}, {"step": "SiH4* → SiH4(g)", "times": "13/2", "rev-vdW-DF2": [0.85, 0.85, 7.3, 8.8, 9.9], "r²SCAN+rVV10": [0.91, 0.91, 6.7, 8.3, 9.4], "optB88-vdW": [0.69, 0.69, 9.1, 10.3, 11.1], "RPBE": [0.22, 0.22, 13.0, 13.1, 13.1], "log10_prefactor": 16.3}]}]}, "competing_reactions": {"fastest_steps_of_each_reactant_and_ligand": {"NbF5*": [{"step": "NbF5* → NbF4* + F*", "values": "as above"}, {"step": "NbF5* → NbF5(g)", "rev-vdW-DF2": [0.71, 0.71, 10.6, 11.8, 12.6], "r²SCAN+rVV10": [1.01, 1.01, 7.4, 9.1, 10.3], "optB88-vdW": [0.78, 0.78, 9.9, 11.1, 12.0], "RPBE": [-0.67, 0.0, 13.0, 13.1, 13.1], "log10_prefactor": 18.0}, {"step": "NbF5* + Si* → NbF4* + SiF*", "rev-vdW-DF2": [-1.01, 0.63, 6.3, 7.4, 8.2], "r²SCAN+rVV10": [-0.95, 0.82, 4.2, 5.7, 6.8], "optB88-vdW": [-0.9, 0.73, 5.1, 6.5, 7.4], "RPBE": [-1.53, 0.64, 6.2, 7.3, 8.2], "bonds_at_the_saddle": "Nb–F 2.02 Å, F–Si 2.27 Å", "log10_prefactor": 12.9}], "Si3H8*": [{"step": "Si3H8* → SiH3SiH2* + SiH3*", "note": "Its lowest proposed path had no saddle. Any further barrier is the height of a pose on that path over the lowest one.", "rev-vdW-DF2": [-0.98, 0.0, 13.0, 13.1, 13.1], "r²SCAN+rVV10": [-1.1, 0.0, 13.0, 13.1, 13.1], "optB88-vdW": [-0.96, 0.0, 13.0, 13.1, 13.1], "RPBE": [-0.93, 0.0, 12.9, 13.0, 13.1], "log10_prefactor": 13.1}, {"step": "Si3H8* → SiH3SiH2SiH2* + H*", "rev-vdW-DF2": [-0.78, 0.03, 13.0, 13.0, 13.0], "r²SCAN+rVV10": [-0.89, 0.04, 12.8, 12.9, 12.9], "optB88-vdW": [-0.91, 0.05, 12.7, 12.8, 12.8], "RPBE": [-0.79, 0.04, 12.9, 12.9, 12.9], "bonds_at_the_saddle": "Si–H 1.94 Å", "log10_prefactor": 13.2}, {"step": "Si3H8* → SiH3SiHSiH3* + H*", "rev-vdW-DF2": [-0.73, 0.19, 11.2, 11.6, 11.8], "r²SCAN+rVV10": [-0.85, 0.13, 12.0, 12.2, 12.3], "optB88-vdW": [-0.75, 0.23, 10.9, 11.3, 11.6], "RPBE": [-0.91, 0.2, 11.2, 11.5, 11.8], "bonds_at_the_saddle": "Si–H 1.58 Å", "log10_prefactor": 13.3}, {"step": "Si3H8* → Si3H8(g)", "rev-vdW-DF2": [1.53, 1.53, 2.6, 5.5, 7.5], "r²SCAN+rVV10": [1.59, 1.59, 1.9, 4.9, 7.0], "optB88-vdW": [1.12, 1.12, 6.9, 9.1, 10.5], "RPBE": [0.16, 0.16, 13.0, 13.1, 13.1], "log10_prefactor": 18.9}]}, "the_precursor_alone": {"about": "One dose and purge of the precursor on the clean face at 400 °C, in rev-vdW-DF2's simulation.", "gases_given_off_less_taken_up_per_nm2": {"NbF5(g)": -7.3, "SiF4(g)": 6.3, "NbF4(g)": 1.7, "SiF2(g)": 0.047}, "left_on_each_nm2": {"NbF*": 4.5, "F*": 0.35}, "one_of_its_routes": "0.1786 NbSi2(s) + NbF5(g) → 0.03571 Nb5Si3(s) + NbF4(g) + 1/4 SiF4(g)", "steps": [{"step": "NbF5(g) → NbF5*", "values": "as above"}, {"step": "NbF5* → NbF4* + F*", "values": "as above"}, {"step": "NbF4* → NbF4(g)", "rev-vdW-DF2": [2.17, 2.17, -4.8, -0.9, 1.7], "r²SCAN+rVV10": [2.27, 2.27, -5.9, -1.9, 0.9], "optB88-vdW": [2.2, 2.2, -5.1, -1.2, 1.5], "RPBE": [1.26, 1.26, 4.9, 7.0, 8.5], "log10_prefactor": 18.1}, {"step": "5/7 NbSi2(s) → 1/7 Nb5Si3(s) + Si*", "times": "1/4", "values": "as above"}, {"step": "Si* + F* → SiF*", "times": "1/4", "values": "as above"}, {"step": "SiF* + F* → SiF2*", "times": "1/4", "values": "as above"}, {"step": "SiF2* + F* → SiF3*", "times": "1/4", "values": "as above"}, {"step": "SiF3* + F* → SiF4*", "times": "1/4", "values": "as above"}, {"step": "SiF4* → SiF4(g)", "times": "1/4", "values": "as above"}]}, "by_thermodynamics": {"about": "Each reactant's most favourable overall reaction by itself or with the film, whatever its rate, among the calculated solids and this network's gases, by rev-vdW-DF2's free energy at 300 °C.", "NbF5": {"reaction": "1.321 NbSi2(s) + NbF5(g) → 0.4643 Nb5Si3(s) + 5/4 SiF4(g)", "electronic energy, and free energy at 200, 300 and 400 °C with each gas at 1 bar, in eV": {"rev-vdW-DF2": [-1.81, -1.79, -1.79, -1.8], "r²SCAN+rVV10": [-2.28, -2.26, -2.26, -2.26], "optB88-vdW": [-1.94, -1.92, -1.92, -1.92], "RPBE": [-1.56, -1.54, -1.54, -1.54]}, "agreement": "The functionals agree on the sign at 300 °C, where they differ by up to 0.72 eV, or 38% of its mean size."}, "Si3H8": {"reaction": "Si3H8(g) → 3 Si(s) + 4 H2(g)", "electronic energy, and free energy at 200, 300 and 400 °C with each gas at 1 bar, in eV": {"rev-vdW-DF2": [-0.87, -2.29, -2.55, -2.82], "r²SCAN+rVV10": [-0.72, -2.15, -2.41, -2.68], "optB88-vdW": [-0.78, -2.2, -2.47, -2.74], "RPBE": [-0.21, -1.63, -1.89, -2.16]}, "agreement": "The functionals agree on the sign at 300 °C, where they differ by up to 0.66 eV, or 28% of its mean size."}}, "decomposition_in_the_gas": {"method": "Single points in Gaussian bases in our DFT code, on PBE0-D3(BJ) structures, for the single steps that a search with the learned potential OrbMol-v2 found likeliest. Saddles have transition-state theory's rates, and bonds that break without one a ceiling, from rejoining at every collision. The rates are for 10 Pa of the vapour in 100 Pa of N2, and are forward ones alone, so less is lost where the products rejoin. Surfaces, chains and routes of several steps aren't counted, and can be far faster. Against 5 measured rates of silanes' and aluminium alkyls' eliminations at high pressure, the rates were off by a mean factor of 18.1 in ωB97M-V, 19.8 in PBE0-D3(BJ) and 86.0 in r²SCAN-D4. As free-energy barriers, in ωB97M-V, 8 differences between them of over 0.2 eV (0.68 on average) were 29% off, and 100% had the right sign. So ωB97M-V missed our pass mark (tenfold, with differences under 50% off and 85% right in sign). No transition metal's rate was checked, nor the slowing at low pressure. These rates aren't in the simulation.", "NbF5": {"fastest_at_400_°C": "NbF5 → NbF4 + F", "doubts": ["Some of these results are doubtful; see the notes after them."], "log10 of a ceiling on the calculated channels' forward rate per second at 200, 300 and 400 °C": {"ωB97M-V": [-38.3, -28.5, -21.6], "PBE0-D3(BJ)": [-37.7, -28.0, -21.2], "r²SCAN-D4": [-41.2, -30.9, -23.7], "ωB97M(2)": [-39.0, -29.1, -22.1], "CCSD(T)": [-38.6, -28.7, -21.8]}, "notes_on_the_results": {"doubts": ["The splitting of Nb2F10 or Nb3F15 isn't counted as decomposition. In ωB97M-V, 25.3% of the formula units in 10 Pa are single NbF5 at 100 °C, and 100% at 400 °C. The total lacks their reactions with each other, and the oligomers' own channels."]}}, "Si3H8": {"fastest_at_400_°C": "Si3H8 → SiH3SiH + SiH4", "log10 of a ceiling on the calculated channels' forward rate per second at 200, 300 and 400 °C": {"ωB97M-V": [-6.4, -2.3, 0.6], "PBE0-D3(BJ)": [-8.8, -4.2, -1.2], "r²SCAN-D4": [-8.9, -4.2, -1.1], "ωB97M(2)": [-6.9, -2.7, 0.2], "CCSD(T)": [-7.0, -2.7, 0.2]}}}}, "simulated_growth": {"about": "Simulated every 25 °C. Growth is the metal's atoms a nm² in the last cycle, and counts from 0.15. It's unlimited, as in chemical vapour deposition, if it's over 30 or if a dose of the precursor by itself still deposits over a quarter as much after 200 to 1,900 s of it, on the shared steps, which lack any traps or routes that this cycle's add. That deposit may then still be changing, by tenfold or more. What one reactant deposits otherwise is named at about that share, and etching is a net loss of the metal. Such rates assume an endless supply of gas. Self-limited growth needn't be saturated, since the cycle may clear the residues that stop a reactant by itself. A window is where growth is self-limited, the metal's share of the deposit is within 9 at.% of the film's, the precursor doesn't go on depositing with its residues, and no foreign solid is named. One is named only if it's favoured at the end of every dose (in unlimited growth, of the precursor's), among the elements and the incomplete set of compounds, nearly all binary, that were calculated. The face also has to hold over one atom a nm² of each of its foreign elements, even if only in whole ligands, so a solid may be favoured within a window too. Of several, the one that gains most for each of its atoms is named, though another may be more stable. All four functionals put every checked deposition from a halide, a carbonyl or RuO4 too far uphill, by about half of its enthalpy's mean size, so a lack of growth, or etching, may be false even where they agree.", "doubt": "In rev-vdW-DF2 at 150 to 400 °C a dose converts or removes nearly all of the main solid in the one layer within reach, so with a deeper reach it might go on. Near or below the simulated amounts of Si*, DFT's layers rebuild the face or react, so their saturation is unsure, and a real face may go on reacting.", "rev-vdW-DF2": {"outcomes": {"50 to 75 °C": "self-limited growth, off the film's composition", "100 to 125 °C": "self-limited growth", "150 to 650 °C": "self-limited growth; a dose converts or removes nearly all of the main solid within reach, so the amounts may depend on that assumed depth"}, "°C": [100, 150, 200, 250, 300, 350, 400], "Nb in a cycle": [5.3, 12, 12, 13, 13, 13, 13], "Si in a cycle": [11, 24, 24, 25, 26, 26, 26], "Nb from the precursor alone": [-0.011, -0.01, -0.03, -0.033, -0.031, -0.061, "etches all within reach"]}, "r²SCAN+rVV10": {"outcomes": {"50 to 100 °C": "self-limited growth, off the film's composition", "125 to 550 °C": "self-limited growth; a dose converts or removes nearly all of the main solid within reach, so the amounts may depend on that assumed depth", "575 to 650 °C": "etching; a dose converts or removes nearly all of the main solid within reach, so the amounts may depend on that assumed depth"}, "°C": [100, 150, 200, 250, 300, 350, 400], "Nb in a cycle": [5.0, 12, 12, 12, 13, 14, 14], "Si in a cycle": [5.0, 24, 25, 25, 27, 27, 27], "Nb from the precursor alone": [0, -0.068, -0.03, -0.043, -0.099, "etches all within reach", "etches all within reach"]}, "optB88-vdW": {"outcomes": {"150 to 600 °C": "self-limited growth; a dose converts or removes nearly all of the main solid within reach, so the amounts may depend on that assumed depth", "625 to 650 °C": "etching; a dose converts or removes nearly all of the main solid within reach, so the amounts may depend on that assumed depth"}, "°C": [100, 150, 200, 250, 300, 350, 400], "Nb in a cycle": [5.4, 12, 12, 12, 13, 13, 12], "Si in a cycle": [11, 25, 24, 25, 26, 26, 24], "Nb from the precursor alone": [-0.0051, -0.05, -0.052, -0.032, -0.051, "etches all within reach", "etches all within reach"]}, "RPBE": {"outcomes": {"50 to 650 °C": "no growth of NbSi2"}, "°C": [100, 150, 200, 250, 300, 350, 400], "Nb in a cycle": [0, 0, 0, 0, 0, 0, 0], "Si in a cycle": [0, 0, 0, 0, 0, 0, 0], "Nb from the precursor alone": [0, 0, 0, 0, 0, 0, 0], "at_400_°C_where_the_cycles_give_no_growth": {"left_on_each_nm2": {"Si*": 14}, "most_limiting_step": "NbF4* → NbF3* + F*, in the dose and purge of NbF5. Its barrier on the bare face is 0.63 eV. Made ten times faster both ways, it raises the growth a few cycles later from 1.3e-06 to 6.1e-06, the most of 21 tried that pile up no residue. Over the last 20 of 200 more cycles the mean growth is 6.1e-06 with that haste, and 1.3e-06 without."}}, "rev-vdW-DF2, if every adsorbate crowds every other": {"275 to 650 °C": "no growth of NbSi2"}, "rev-vdW-DF2, if a metal atom can join or leave the film with one halogen, as at a kink": {"50 to 75 °C": "self-limited growth, off the film's composition", "150 to 650 °C": "self-limited growth; a dose converts or removes nearly all of the main solid within reach, so the amounts may depend on that assumed depth"}}, "one_simulated_cycle": {"about": "Cycle 3 of rev-vdW-DF2's simulation at 250 °C, on each nm². Only the largest amounts are given.", "doses": [{"dose": "NbF5", "gases_given_off_less_taken_up": {"SiF4(g)": 14, "NbF5(g)": -13, "SiHF3(g)": 0.14, "SiF2(g)": 0.0058}, "left_after_its_purge": {"F*": 3.3, "NbF*": 1.9}, "change_in_solids": {"NbSi2(s)": -5.0, "Nb5Si3(s)": 3.1, "Nb3Si2(s)": 0.042}}, {"dose": "Si3H8", "gases_given_off_less_taken_up": {"SiH4(g)": 69, "Si3H8(g)": -38, "H2(g)": 6.9, "SiH3F(g)": 2.5, "SiH2F2(g)": 0.67, "SiHF3(g)": 0.46}, "left_after_its_purge": {"Si*": 14, "H*": 0.14}, "change_in_solids": {"NbSi2(s)": 18, "Nb5Si3(s)": -3.1, "Nb3Si2(s)": -0.042}}]}, "simulated_window_up_to_400_°C": {"rev-vdW-DF2": "100 to 400 °C", "r²SCAN+rVV10": "125 to 400 °C", "optB88-vdW": "50 to 400 °C", "RPBE": "none", "agreement": "The functionals disagree on whether there is one.", "rev-vdW-DF2, if every adsorbate crowds every other": "50 to 250 °C", "rev-vdW-DF2, if a metal atom can join or leave the film with one halogen, as at a kink": "100 to 400 °C", "self-limited growth, without the window's other conditions": {"rev-vdW-DF2": "50 to 400 °C", "r²SCAN+rVV10": "50 to 400 °C", "optB88-vdW": "50 to 400 °C", "RPBE": "none"}}}